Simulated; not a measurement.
{"film": "amorphous In–Zn oxide (In:Zn = 2:1)", "defect": "one H in an oxygen vacancy", "series": "Single H atoms in oxygen vacancies in amorphous In–Zn oxide (In:Zn = 2:1), from site to site", "method": "Plane-wave PAW DFT in our DFT code, at the one k-point (¼, ¼, ¼) and at the film's own fixed lattice. r²SCAN found the structures, with the middle of a smooth cutoff at 330 eV in the searches and then at 540 eV. HSE06, DD-PBE0 and HISS are single points at those structures, at 510 eV. DD-PBE0 has 1/ε∞ = 0.246 of exact exchange, by the film's calculated ε∞, and HISS is a double range-separated hybrid. An even number of electrons was relaxed without spin, and then tested for a lower magnetic state in r²SCAN, but in the hybrids only at saddles with a narrow gap. \"HSE06, relaxed\" is no single point, but has each structure converged again in HSE06. At each charge DFT relaxed starting structures about the site, and for a full shell that stayed there a learned potential proposed more. The lowest form at the site was taken, which needn't be the lowest in the cell. Where hops were searched, it then settled, step by step, into any lower minimum that it reaches with its electrons kept, either over less than 0.2 eV or, if that minimum is no hop away, by a way no higher than its lowest hop. Values are for the settled form unless they say otherwise. Only forms with the H on metal were searched, and a hydroxyl beside trapped electrons may lie lower. Further electrons count as the defect's if a metal within 4.2 Å of the H has a good share of them, so their trap may be a new bond beside it. Some starts at −1 moved metals or an O by 1 to 3 Å to make room for one, and how fast such a form arises is unknown. The learned potential followed up only the first round of those starts, and only where that gave a new or lower form. A formation energy has the Fermi level at the conduction edge, counts O from ½O₂ and H from ½H₂ at rest, and has Kumagai and Oba's correction for a charge's images. A level (q/q′) is the Fermi level at which those charges tie. Levels are counted from the same method's conduction edge in the perfect cell, with its atoms at rest, so a negative one is in the gap and a positive one in the band. That edge is at Γ, from a 2×2×2 mesh. Electrons that spread over more than a quarter of the atoms are the band's, and give no value. Atoms' shares and charges, lengths and harmonic wavenumbers are r²SCAN's. A free energy adds the ideal gas and three modes for each atom that comes or goes, and no other change in the film's vibrations or edges. To see whether the glass itself had relaxed, each full shell's form was undone, with any missing O put back in the best of up to 25 holes. A form one hop away wasn't, and may include such a gain. It's the end of one of the lowest few hops, and others may end lower. In, Ga and Zn count as bonded to O within 2.65, 2.35 and 2.5 Å, and to H within 2.45, 2.2 and 2.25. A bond to O is broken or made if it passes that by 0.15 Å on both sides. Coordinates are in Å from the O, the vacant site, the H or the middle of two H.", "film's_making": "The film is modelled by 8 cubic, periodic and stoichiometric cells of 168 atoms, with no surface and no hydrogen of their own. A learned potential cooled each from a melt, at 30 K/ps from 1,900 to 700 K, at no pressure. Most compositions were cooled more slowly, but those like this one then tend to crystallise. r²SCAN relaxed the cells to zero pressure, though a cube keeps a shear stress of about 1 GPa, and aged them: it put a vacancy (neutral, and +2) or a proton at each O, or a hydride beside each metal atom, relaxed, undid that and relaxed again, and kept any form that was over 0.04 eV lower with no O–O or metal–metal bond. A wider search can still find lower ones. A sputtered or ALD film isn't made so, and its structure may differ.", "known_errors": "At 34 sites r²SCAN's search was repeated with twice the effort and another seed. Of their 60 forms, 49 kept their energy within 0.05 eV. Seven came out lower, by up to 0.4 eV (about 30% of r²SCAN's gap), and four higher, by up to 0.75. Forms in five compositions were relaxed again in cells eight times as large, in r²SCAN at the lower cutoff and with no new search. Some bare vacancies then gave their electrons to the band, and fell by 0.4 to 1.5 eV (30% of r²SCAN's gap or more), so the small cell can hold forms that a film wouldn't. They were all three neutral ones whose filled level lay within 0.3 eV of the conduction edge, three of 13 from there to 0.7, and seven of nine at +1 within 0.6, but none of 13 deeper forms. With electrons kept at the defect, 39 levels moved by 0.05 eV (root mean square; 4% of that gap), and 81 formation energies by 0.06, but 20 others, in which more than five atoms move over 0.5 Å, by 0.18 (15%). At the same structures, 16 r²SCAN levels differed in VASP by 0.04 eV, and 40 formation energies by 0.07 (root mean squares; 3 and 5% of the gap). From each method's conduction edge, 29 levels lay on average 0.57 eV higher in r²SCAN than in the RPA with G₀W₀'s edge, and 0.40 higher in HSE06 (19 and 14% of G₀W₀'s gap). DD-PBE0's and HISS's differed from the RPA's by 2 and 5% of it (root mean squares), though their gaps are 17% wider. Those tests were made before starts that rearrange the film were added at −1. With about twice the starts, that form's energy then stayed within 0.05 eV at 11 of 16 sites, fell at two, by up to 0.7 eV (about half of r²SCAN's gap), and rose at three, by up to 0.5. In cells eight times as large, 20 forms with two electrons trapped beside one H were relaxed again too. Five of the nine whose filled level lay over r²SCAN's conduction edge or within 0.3 eV of it gave them to the band, but none of 11 deeper ones. With their electrons kept, their levels moved by 0.05 eV (root mean square; 3% of r²SCAN's gap). ", "lab_check": "We found no measured thermodynamic level or formation energy of this defect in an amorphous film, so those and their trends with composition are unchecked. In crystalline ZnO, r²SCAN makes H on an O site a shallow donor, as is observed. Five of hydrogen's harmonic wavenumbers in crystalline ZnO and In₂O₃ were 5.3% from measured ones in r²SCAN (root mean square, with the stretches' anharmonicity taken out), which just misses our bar of 5%. This defect's two were 8% low and 5% high. HSE06's gap of amorphous InGaZnO₄ is 21% under measured ones, and DD-PBE0's and HISS's are 8 to 9% over.", "cell": {"atoms": "In48 Zn24 O96", "side_Å": 12.98, "film's_density_g/cm³": 6.48}, "site": "cell 5, site 150 (In3), an O that was chosen at random, apart from its cell's others", "that_O_in_the_perfect_film": {"its_metals_(and_how_many_O_each_has)": "In at 2.03 Å (5 O), In at 2.15 Å (6 O), In at 2.18 Å (6 O)", "Bader_charge_e": -1.28}, "cell's_gap_eV": {"r²SCAN": 0.92, "HSE06": 1.98, "DD-PBE0": 2.63, "HISS": 2.87, "HSE06, relaxed": 2.05}, "calculated_static_permittivity_in_the_correction": 14.2, "charges": [{"charge": "+1", "starting_structures": "28", "hydrogen_is": "H on metal", "hydrogen": [{"nearest_O_Å": 2.585, "its_metals": "In at 1.81 Å (4 O), In at 2.15 Å (5 O)", "Bader_charge_e": -0.44}], "from_the_chosen_site_Å": 0.22, "film's_change": {"furthest_move": "O by 0.81 Å", "move_over_0.5_Å": "1 O", "bonds_broken": "1 In–O", "bonds_made": "1 In–O"}, "atoms_within_3.5_Å_xyz": "H 0.00 0.00 0.00; In 1.58 0.47 0.76; In 0.47 -1.89 -0.91; In -2.36 0.01 0.78; O -2.07 0.69 -1.38; O 2.25 -0.73 -1.16; O -1.87 -2.02 -0.25; O -1.31 -0.78 2.32; O 0.64 1.51 2.37; O -0.50 -1.37 -2.69; O 0.82 -2.92 0.90; In -0.59 0.74 -3.11; O -2.24 2.12 1.16; In -1.60 2.90 -0.76; O 2.90 -1.01 1.50; O 2.82 1.97 0.12; Zn -2.55 -1.32 -1.99", "H's_wavenumbers_cm⁻¹": [1501, 861, 506], "formation_energy_eV": {"r²SCAN": 2.41, "HSE06": 2.34, "DD-PBE0": 2.63, "HISS": 2.92}, "of_which_the_images'_correction_in_r²SCAN_eV": 0.09, "a_lower_form_one_hop_away": {"hop": "from H on metal to a hydroxyl", "formation_energy_eV": {"r²SCAN": 2.29, "HSE06": 2.17, "DD-PBE0": 2.47, "HISS": 2.91}}, "to_add_for_a_free_energy_eV": {"for its O, against 0.2 bar of O₂": {"100 °C": -0.38}, "for its H, against 0.05 bar of H₂": {"100 °C": 0.29}, "note": "Those two gases can't be in equilibrium together. In H₂, water sets a far lower potential for O, which wasn't calculated."}}, {"charge": "0", "starting_structures": "9, of which 5 gave electrons to the conduction band and 1 trapped their charge elsewhere in the film", "hydrogen_is": "H on metal", "hydrogen": [{"nearest_O_Å": 2.446, "its_metals": "In at 1.81 Å (4 O), In at 2.02 Å (3 O)", "Bader_charge_e": -0.38}], "trapped_electrons": {"of_the_highest_filled_level": "In with 3 O has 29% (and gains 0.65 e), Zn with 3 O has 8% (and gains 0.09 e)", "closest_of_those_metals": "In–Zn at 2.96 Å, against 3.26 in the perfect film"}, "from_the_chosen_site_Å": 1.03, "film's_change": {"furthest_move": "O by 3.08 Å", "move_over_0.5_Å": "2 O, 2 In and 1 Zn", "bonds_broken": "2 In–O and 2 Zn–O", "bonds_made": "4 In–O"}, "trapped_electrons'_Kohn–Sham_level_eV": {"HSE06": -0.76, "DD-PBE0": -1.39, "HISS": -1.38}, "formation_energy_eV": {"r²SCAN": 4.27, "HSE06": 4.13, "DD-PBE0": 4.13, "HISS": 4.42}}, {"charge": "−1", "starting_structures": "80, of which 55 gave electrons to the conduction band", "hydrogen_is": "H on metal", "hydrogen": [{"nearest_O_Å": 2.531, "its_metals": "In at 1.97 Å (5 O), In at 2.07 Å (4 O), In at 2.24 Å (3 O)", "Bader_charge_e": -0.52}], "trapped_electrons": {"of_the_highest_filled_level": "In with 3 O has 19% (and gains 0.68 e), In with 4 O has 14% (and gains 0.46 e)", "closest_of_those_metals": "In–In at 2.73 Å, against 3.09 in the perfect film"}, "from_the_chosen_site_Å": 1.94, "film's_change": {"furthest_move": "O by 0.95 Å", "move_over_0.5_Å": "2 O", "bonds_broken": "2 In–O", "bonds_made": "1 In–O and 1 Zn–O"}, "atoms_within_3.5_Å_xyz": "H 0.00 0.00 0.00; In -1.79 0.82 -0.19; In 1.30 1.52 0.54; In 0.97 -1.58 1.26; O -0.67 2.17 1.11; O 2.52 -0.21 0.75; O -1.35 0.81 -2.25; O -2.41 -1.33 -0.82; O 0.25 -0.42 2.89; In -0.91 -1.23 -2.55; O 1.55 2.11 -1.41; O -2.58 0.14 1.74", "H's_wavenumbers_cm⁻¹": [1184, 950, 682], "trapped_electrons'_Kohn–Sham_level_eV": {"r²SCAN": -0.03, "HSE06": -0.6, "DD-PBE0": -1.22, "HISS": -1.15}, "formation_energy_eV": {"r²SCAN": 4.07, "HSE06": 3.6, "DD-PBE0": 3.32, "HISS": 3.48}, "of_which_the_images'_correction_in_r²SCAN_eV": 0.1, "to_add_for_a_free_energy_eV": {"for its O, against 0.2 bar of O₂": {"100 °C": -0.38}, "for its H, against 0.05 bar of H₂": {"100 °C": 0.29}, "note": "Those two gases can't be in equilibrium together. In H₂, water sets a far lower potential for O, which wasn't calculated."}}], "level_(+1/−1)_from_the_conduction_edge_eV": {"r²SCAN": 0.83, "HSE06": 0.63, "DD-PBE0": 0.34, "HISS": 0.28}, "that_level_with_the_lower_forms_one_hop_away_eV": {"r²SCAN": 0.89, "HSE06": 0.72, "DD-PBE0": 0.43, "HISS": 0.29}, "stable_charge_at_the_conduction_edge,_before_any_hop": {"r²SCAN": "+1", "HSE06": "+1", "DD-PBE0": "+1", "HISS": "+1"}, "those_methods_agree_on_it": true, "formation_energy_of_this_site's_vacancy_with_no_H,_before_any_settling_elsewhere,_by_charge_eV": {"+2": {"DD-PBE0": 3.12}, "0": {"HSE06": 2.59, "DD-PBE0": 2.6, "HISS": 2.92}}, "energy_of_filling_it_from_H₂,_for_each_H,_with_electrons_at_the_conduction_edge_eV": {"from charge 0 to +1": {"DD-PBE0": 0.04, "HISS": 0.0}, "from charge +2 to +1": {"r²SCAN": -0.02}}, "notes": ["At charge +1, relaxing in HSE06 led to another structure, with a move of 0.8 Å, so that has no value.", "At charge 0, in r²SCAN, the highest filled level lies over the conduction edge or within 0.6 eV of it, so in a larger cell the band may take its electrons.", "At charge 0, relaxing in HSE06 led to another structure, with a move of 0.6 Å, so that has no value.", "At charge −1, in r²SCAN, the highest filled level lies over the conduction edge or within 0.3 eV of it, so in a larger cell the band may take its electrons.", "At charge −1, relaxing in HSE06 led to another structure, with a move of 0.7 Å, so that has no value."], "note_on_the_runs": "A run of rough relaxations has up to four, with the time of all and the steps of the longest.", "run_times": ["rough r²SCAN relaxations of a search, in our DFT code, 48 runs (168 atoms): 60 to 3,158 s each on 4 vCPUs (AMD EPYC, Intel Xeon).", "relaxations with a learned potential, and not DFT, 2 runs (168 atoms): 3 to 6 s each on one shared H100.", "r²SCAN relaxation and single point, in our DFT code, 6 runs (168 atoms): 171 to 533 s each on 8 vCPUs (AMD EPYC, Intel Xeon).", "single points in HSE06, DD-PBE0, HISS, with the search for lower states, in our DFT code, 2 runs (168 atoms): 37 to 41 s each on one H200.", "HSE06 relaxation and single point, in our DFT code, 2 runs (168 atoms): 24 to 25 s each on one H200.", "r²SCAN force constants by finite differences, in our DFT code, 3 runs (168 atoms): 173 to 396 s each on 8 vCPUs (AMD EPYC, Intel Xeon).", "rough r²SCAN relaxations of a search, in our DFT code (168 atoms): 118 s on 8 vCPUs (AMD EPYC).", "single points in HSE06, DD-PBE0, HISS, with the search for lower states, in our DFT code, 2 runs (168 atoms): 41 to 140 s each on one H100.", "HSE06 relaxation and single point, in our DFT code, 2 runs (168 atoms): 26 to 71 s each on one H100.", "the molecule O₂ in each method, in our DFT code (2 atoms): 246 s on 8 vCPUs (AMD EPYC).", "the molecule H₂ in each method, in our DFT code (2 atoms): 141 s on 8 vCPUs (AMD EPYC).", "single points in r²SCAN, HSE06, DD-PBE0, HISS, with the search for lower states, in our DFT code (168 atoms): 121 s on one H200.", "single points in HSE06, with the search for lower states, in our DFT code (168 atoms): 36 s on one H200."]}